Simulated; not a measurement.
{"material": "amorphous Hf₀.₇Al₀.₃O₁.₈₅ on Si", "family": "amorphous insulators on silicon, germanium and other cubic channels", "design": {"channel": "Si", "host": "Hf", "guest": "Al", "share": 0.3, "nitrogen": 0}, "what": "one cell of amorphous Hf₀.₇Al₀.₃O₁.₈₅", "formula": "Al12Hf28O74", "method": "Quenched from the melt with the learned potential PET-MAD, which also gave the vibrations, and relaxed with its cell in r²SCAN (our DFT code). The gap with vibrations is from one snapshot, so its difference from the gap at rest is noisy. A gap is at Γ. It passes over one filled level for every 20 anions, and up to as many empty ones that are spread over fewer than ten atoms. The optical permittivity is from r²SCAN in VASP.", "check_against_measurements": {"summary": "This method failed its check, against internal photoemission from one group on 12 channels and photoemission from seven groups on silicon. Between channels, a change in the insulator's conduction edge over the channel's valence edge was 0.68 eV off (root mean square), where 0.5 was allowed and predicting no change gives 0.70. A change of insulator was 0.69 eV off for electrons, against 0.64, and 0.87 for holes, against 0.92. Without silica, both were about twice as far off as predicting no change. Against internal photoemission, the conduction edges of insulators other than silica lay 0.5 eV too low on silicon, on average, and 0.5 eV too high on germanium. Barriers for holes were 0.7 eV too high on average, and Al₂O₃'s and HfO₂'s on silicon 0.9 to 2.3 eV too high. Nine of the alloy channels weren't compared, SiGe among them. The channel's gap, which the barrier for electrons subtracts, is unchecked, as are the density, the permittivity and the bonds.", "properties": {}}, "caveats": ["By our own rule, a cell is partly crystallised if its cations' strongest Bragg peak is over half a perfect crystal's. Glassy ones have 0.15 to 0.4 of it, and some lie between.", "The hybrid's gaps of these glasses can miss those of real films by about 2 eV either way. Silica's is 9.9 eV against a measured 8.9 (Afanas'ev and Stesmans, 2000)."], "quench_ps": 13.8, "partly_crystallised": false, "density_g_cm3": 7.377, "optical_permittivity_zz": 3.629, "gap_ev": {"r2scan": 4.554, "hse06": 5.619, "dielectric_dependent_pbe0": 6.608, "dielectric_dependent_pbe0_with_vibrations": 6.356}, "cations": {"Al": {"anions_around": 4.667, "median_bond_angstrom": 1.821}, "Hf": {"anions_around": 6.143, "median_bond_angstrom": 2.101}}, "largest_force_left_ev_angstrom": 0.032, "structure_from_learned_potential": {"lattice_angstrom": [[11.328, 0.0, 0.0], [0.0, 11.328, 0.0], [0.0, 0.0, 11.328]], "sites_fractional": [["O", 0.1511, 0.259, 0.7849], ["Al", 0.4042, 0.114, 0.6431], ["O", 0.3275, 0.2748, 0.9456], ["O", 0.6177, 0.0397, 0.1487], ["Hf", 0.0448, 0.8204, 0.8235], ["O", 0.5589, 0.3338, 0.0868], ["Hf", 0.0308, 0.3477, 0.6697], ["O", 0.6948, 0.3704, 0.832], ["Hf", 0.3728, 0.5567, 0.1942], ["O", 0.3424, 0.9736, 0.3331], ["O", 0.4767, 0.4258, 0.3043], ["Hf", 0.5244, 0.5224, 0.4559], ["O", 0.6553, 0.206, 0.6343], ["Hf", 0.7813, 0.103, 0.6978], ["O", 0.5679, 0.5206, 0.631], ["O", 0.0372, 0.3069, 0.2768], ["Hf", 0.7026, 0.8027, 0.3435], ["Hf", 0.6445, 0.3685, 0.2585], ["O", 0.7848, 0.6274, 0.632], ["Hf", 0.9177, 0.5933, 0.7501], ["O", 0.8863, 0.783, 0.7549], ["O", 0.3047, 0.9642, 0.0784], ["O", 0.9208, 0.0966, 0.3276], ["O", 0.4753, 0.7168, 0.9051], ["O", 0.4674, 0.8172, 0.1121], ["Hf", 0.849, 0.7206, 0.0574], ["O", 0.7027, 0.7432, 0.1635], ["O", 0.7378, 0.4888, 0.173], ["Hf", 0.1229, 0.5866, 0.0281], ["O", 0.462, 0.9643, 0.6432], ["O", 0.2622, 0.0613, 0.6708], ["Hf", 0.5735, 0.347, 0.6919], ["O", 0.6473, 0.8406, 0.953], ["O", 0.8262, 0.3781, 0.0137], ["O", 0.9371, 0.5017, 0.3424], ["O", 0.6, 0.2041, 0.3282], ["O", 0.1741, 0.7887, 0.3352], ["Al", 0.5861, 0.7178, 0.046], ["Hf", 0.7438, 0.8054, 0.6459], ["O", 0.0566, 0.0187, 0.0454], ["O", 0.4599, 0.4555, 0.8173], ["Hf", 0.0337, 0.6587, 0.3038], ["Hf", 0.9129, 0.4121, 0.1817], ["O", 0.1269, 0.0144, 0.4772], ["Al", 0.18, 0.3314, 0.2141], ["Al", 0.9436, 0.0698, 0.9473], ["Hf", 0.0698, 0.1677, 0.3841], ["O", 0.5796, 0.7545, 0.6959], ["O", 0.9685, 0.658, 0.9246], ["O", 0.4685, 0.3542, 0.515], ["O", 0.4104, 0.1637, 0.19], ["Al", 0.8566, 0.3132, 0.8715], ["O", 0.546, 0.9062, 0.3505], ["O", 0.7999, 0.2814, 0.2438], ["Hf", 0.6999, 0.0029, 0.9946], ["Al", 0.4086, 0.2787, 0.0814], ["O", 0.3896, 0.6285, 0.3698], ["O", 0.9064, 0.0254, 0.609], ["O", 0.1565, 0.624, 0.4803], ["Al", 0.2729, 0.7143, 0.433], ["Al", 0.2974, 0.9037, 0.6697], ["O", 0.7283, 0.8822, 0.4983], ["Hf", 0.8178, 0.5563, 0.4664], ["Hf", 0.3046, 0.367, 0.7905], ["O", 0.1242, 0.0228, 0.2556], ["O", 0.141, 0.8739, 0.6819], ["O", 0.6868, 0.4358, 0.4221], ["O", 0.9784, 0.7933, 0.1926], ["O", 0.1544, 0.7722, 0.9578], ["O", 0.427, 0.1115, 0.4882], ["O", 0.9555, 0.4327, 0.8208], ["O", 0.8717, 0.8933, 0.0082], ["Hf", 0.4214, 0.2459, 0.3749], ["Al", 0.1872, 0.0557, 0.115], ["O", 0.8894, 0.2463, 0.7257], ["O", 0.0573, 0.216, 0.5533], ["O", 0.1954, 0.4369, 0.6573], ["O", 0.9767, 0.2236, 0.9446], ["O", 0.8368, 0.089, 0.1022], ["Hf", 0.0764, 0.0481, 0.6507], ["O", 0.7154, 0.6233, 0.9644], ["Al", 0.1973, 0.9361, 0.366], ["Al", 0.4409, 0.949, 0.4632], ["O", 0.6465, 0.6508, 0.4268], ["Hf", 0.6675, 0.4566, 0.0011], ["O", 0.0167, 0.001, 0.8212], ["Hf", 0.9513, 0.9664, 0.1865], ["O", 0.3267, 0.8418, 0.5169], ["O", 0.6932, 0.9503, 0.7391], ["O", 0.9461, 0.4851, 0.5919], ["O", 0.1845, 0.2081, 0.1098], ["Hf", 0.4735, 0.6224, 0.75], ["O", 0.7922, 0.9356, 0.2685], ["O", 0.1742, 0.5759, 0.218], ["Hf", 0.455, 0.9791, 0.1937], ["O", 0.1944, 0.4676, 0.9072], ["O", 0.0794, 0.6534, 0.7236], ["O", 0.4248, 0.2462, 0.7195], ["O", 0.3284, 0.639, 0.6621], ["Hf", 0.5342, 0.8953, 0.8133], ["O", 0.3158, 0.3927, 0.1529], ["O", 0.3472, 0.8725, 0.8181], ["Al", 0.1827, 0.5891, 0.6275], ["O", 0.0778, 0.4105, 0.0901], ["O", 0.9586, 0.5912, 0.1361], ["Hf", 0.7467, 0.1118, 0.2618], ["O", 0.2982, 0.6396, 0.0524], ["O", 0.523, 0.5764, 0.1009], ["O", 0.2425, 0.2585, 0.3479], ["Hf", 0.1329, 0.2971, 0.9626], ["O", 0.5487, 0.0413, 0.908], ["O", 0.798, 0.1061, 0.8805], ["Hf", 0.3285, 0.8039, 0.9868], ["O", 0.8726, 0.71, 0.3934]]}, "structure_after_r2scan": {"lattice_angstrom": [[11.209, 0.176, -0.363], [0.176, 11.547, -0.189], [-0.363, -0.189, 11.332]], "sites_fractional": [["O", 0.145, 0.2612, 0.7826], ["Al", 0.4061, 0.1196, 0.6388], ["O", 0.33, 0.2715, 0.9462], ["O", 0.6169, 0.0324, 0.1503], ["Hf", 0.0585, 0.8322, 0.7973], ["O", 0.5585, 0.3339, 0.0891], ["Hf", 0.0215, 0.3443, 0.6695], ["O", 0.6883, 0.3744, 0.8346], ["Hf", 0.3687, 0.554, 0.2002], ["O", 0.3439, 0.9695, 0.3274], ["O", 0.4797, 0.4275, 0.3078], ["Hf", 0.5339, 0.5286, 0.4592], ["O", 0.6387, 0.1982, 0.6443], ["Hf", 0.7764, 0.099, 0.698], ["O", 0.5662, 0.5273, 0.637], ["O", 0.0407, 0.3004, 0.2699], ["Hf", 0.7126, 0.8049, 0.3471], ["Hf", 0.6482, 0.3681, 0.2621], ["O", 0.7886, 0.6225, 0.6377], ["Hf", 0.9286, 0.5976, 0.7566], ["O", 0.8901, 0.7843, 0.7611], ["O", 0.3056, 0.9658, 0.0705], ["O", 0.9298, 0.0978, 0.3247], ["O", 0.4595, 0.6922, 0.9109], ["O", 0.4656, 0.8137, 0.117], ["Hf", 0.8463, 0.7125, 0.0649], ["O", 0.7029, 0.7401, 0.1688], ["O", 0.734, 0.485, 0.1791], ["Hf", 0.1152, 0.5744, 0.0385], ["O", 0.4661, 0.9724, 0.6375], ["O", 0.2669, 0.067, 0.6716], ["Hf", 0.5637, 0.3507, 0.6884], ["O", 0.6224, 0.845, 0.9565], ["O", 0.8256, 0.3844, 0.0143], ["O", 0.9409, 0.4981, 0.3466], ["O", 0.6093, 0.2093, 0.3354], ["O", 0.1755, 0.7815, 0.3472], ["Al", 0.579, 0.7133, 0.0492], ["Hf", 0.7358, 0.7947, 0.6533], ["O", 0.044, 0.0155, 0.0401], ["O", 0.4486, 0.4632, 0.805], ["Hf", 0.0378, 0.6551, 0.3107], ["Hf", 0.9122, 0.4074, 0.1855], ["O", 0.1356, 0.0172, 0.4707], ["Al", 0.1831, 0.3249, 0.2133], ["Al", 0.9574, 0.0823, 0.9274], ["Hf", 0.0812, 0.1666, 0.3776], ["O", 0.5709, 0.7548, 0.7033], ["O", 0.9697, 0.6475, 0.9354], ["O", 0.4801, 0.3595, 0.515], ["O", 0.4168, 0.165, 0.1943], ["Al", 0.8515, 0.3269, 0.868], ["O", 0.5546, 0.9122, 0.3551], ["O", 0.802, 0.2794, 0.2442], ["Hf", 0.7035, 0.0013, 0.9981], ["Al", 0.4114, 0.275, 0.0863], ["O", 0.3891, 0.6262, 0.3774], ["O", 0.9032, 0.0403, 0.5998], ["O", 0.1458, 0.6186, 0.4721], ["Al", 0.276, 0.7068, 0.4563], ["Al", 0.301, 0.9123, 0.6606], ["O", 0.7376, 0.8727, 0.511], ["Hf", 0.8268, 0.5592, 0.4664], ["Hf", 0.3022, 0.3668, 0.7962], ["O", 0.1269, 0.0128, 0.2487], ["O", 0.1435, 0.8812, 0.6589], ["O", 0.6966, 0.4402, 0.4276], ["O", 0.9804, 0.7875, 0.1949], ["O", 0.1546, 0.7971, 0.9393], ["O", 0.4273, 0.1155, 0.4846], ["O", 0.9505, 0.4352, 0.8182], ["O", 0.8514, 0.8817, 0.0273], ["Hf", 0.4318, 0.2474, 0.3758], ["Al", 0.1818, 0.0491, 0.1106], ["O", 0.878, 0.2497, 0.7238], ["O", 0.0545, 0.219, 0.5457], ["O", 0.1906, 0.4364, 0.6628], ["O", 0.9762, 0.2315, 0.9396], ["O", 0.8276, 0.0879, 0.1109], ["Hf", 0.0771, 0.0564, 0.6367], ["O", 0.7025, 0.6216, 0.9722], ["Al", 0.2035, 0.9273, 0.3649], ["Al", 0.4449, 0.9531, 0.4608], ["O", 0.6511, 0.655, 0.4287], ["Hf", 0.6583, 0.4582, 0.0067], ["O", 0.0303, 0.0108, 0.8081], ["Hf", 0.9477, 0.9595, 0.1822], ["O", 0.3316, 0.8498, 0.5122], ["O", 0.6968, 0.9457, 0.7397], ["O", 0.9608, 0.493, 0.5937], ["O", 0.1848, 0.2, 0.1058], ["Hf", 0.4618, 0.6301, 0.7431], ["O", 0.7995, 0.936, 0.2815], ["O", 0.1766, 0.5671, 0.2239], ["Hf", 0.4569, 0.9763, 0.194], ["O", 0.191, 0.4633, 0.9159], ["O", 0.0878, 0.6586, 0.7226], ["O", 0.4162, 0.2542, 0.712], ["O", 0.3203, 0.6434, 0.6253], ["Hf", 0.5346, 0.9106, 0.8081], ["O", 0.3139, 0.388, 0.153], ["O", 0.3541, 0.8651, 0.8055], ["Al", 0.1712, 0.5798, 0.618], ["O", 0.0768, 0.4057, 0.0921], ["O", 0.9544, 0.5832, 0.1446], ["Hf", 0.7507, 0.1113, 0.2671], ["O", 0.2806, 0.6504, 0.064], ["O", 0.5159, 0.5754, 0.1077], ["O", 0.2494, 0.2577, 0.347], ["Hf", 0.1375, 0.2975, 0.9627], ["O", 0.557, 0.0563, 0.8969], ["O", 0.8054, 0.0911, 0.8794], ["Hf", 0.3279, 0.7983, 0.9834], ["O", 0.8777, 0.7076, 0.3947]]}, "run_times": ["r²SCAN and HSE06 on the channel's crystal in our DFT code (8 atoms): 26 s on 16 vCPUs (Intel Xeon).", "melt, quench and vibrations of the glass with PET-MAD, 6 runs (114 atoms): 2,317 to 2,909 s each on 4 vCPUs (AMD EPYC).", "r²SCAN relaxation of the glass in our DFT code, 6 runs (114 atoms): 196 to 564 s each on 16 vCPUs (AMD EPYC, Intel Xeon).", "levels of the glass in our DFT code, once with HSE06 and twice with dielectric-dependent PBE0, 6 runs (114 atoms): 466 to 752 s each on 16 vCPUs (AMD EPYC).", "melt and quench of the insulator on the channel with PET-MAD, 10 runs (218 atoms): 1,031 to 1,303 s each on 16 vCPUs (AMD EPYC).", "r²SCAN relaxation of the stack in our DFT code, 10 runs (218 atoms): 141 to 292 s each on 16 vCPUs (AMD EPYC, Intel Xeon)."]}